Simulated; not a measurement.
{"formula": "LiIrF6", "space_group": "R-3", "property": "a calculation that gave no result", "of": {"calculation": "magnetocrystalline anisotropy", "settings": {"functional": "r2SCAN", "self-consistent": false}}, "method": {"name": "magnetocrystalline anisotropy, for the crystal as relaxed in r²SCAN", "program": "dft"}, "notes": ["The remaining notes are on the crystal's structure and ground state.", "The magnetic orders were compared without spin–orbit coupling, which is strong on Ir, and can change which is lowest.", "r²SCAN can choose the wrong magnetic order, or give one to a crystal that really has none."], "caution": "The crystal's structure or ground state is in some doubt; see the notes after the results.", "structure": {"cell": {"a": 4.995, "c": 13.638}, "sites": [["Li", "3a", 0, 0, 0], ["Ir", "3b", 0, 0, 0.5], ["F", "18f", 0.0133, 0.3753, 0.2477]], "relaxed_in": "r²SCAN", "starting_structure": "a measured one from the Crystallography Open Database"}, "ground_state": {"method": "r²SCAN", "program": "dft", "energy_above_hull_meV_per_atom": 0, "magnetic_order": "antiferromagnetic"}, "notes_on_the_results": {"notes": ["The anisotropy is not settled, since second variation couldn't be solved, and self-consistent runs alone aren't made for an order of so low a symmetry. The finest k-mesh has 40 points, with a smearing of 0.05 eV.", "The remaining notes are on the crystal's structure and ground state.", "In its magnetic order, a distortion strains the crystal by up to 1.0% and shifts atoms by up to 0.03 Å, which is averaged out in the structure that is given.", "Without a U, the gap in r²SCAN of a compound with moments on an open d shell can be several times too narrow.", "By the formula's charges, its Ir has four 5d electrons, and in an octahedron spin–orbit coupling usually leaves such an ion with no moment (J = 0). So the real crystal may well have no moments on Ir, and no order of them. In our tests K₂OsBr₆ and Ba₂YIrO₆ kept their moments even with the coupling, though both are really non-magnetic (Warzanowski et al., doi:10.1103/PhysRevB.108.125120, 2023; and Hammerath et al., arXiv:1707.06027, 2017)."]}, "run_times": {"this_calculation": ["r²SCAN single point with force-theorem magnetic anisotropy, stopped by an error (32 atoms, 40 k-points, spin-polarised): 1.7 min on 16 vCPUs (AMD EPYC).", "r²SCAN single point (32 atoms, 40 k-points, spin-polarised): 28 s on 16 vCPUs (AMD EPYC).", "pymatgen, Ewald sums of magnetic dipoles: 2 s on 4 vCPUs (AMD EPYC).", "Together these used 35 vCPU-minutes."]}}